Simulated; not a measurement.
{"formula": "Sr2Rh3CuSb4", "space_group": "P-4m2", "property": "Mössbauer parameters", "of": {"nucleus": "121Sb"}, "method": {"name": "r²SCAN", "program": "dft", "known_error": "In our tests its isomer shifts missed 16 measured ones by 0.5 mm/s on average, and its quadrupole couplings missed 83 measured ones of various elements, three of them Sb's, by 10% in the median."}, "notes": ["The parameters are for atoms at rest. Velocities are for the γ ray of 37.13 keV. The coupling is eQVzz, for the ground level's tabulated quadrupole moment Q of −543 mb (Stone, IAEA, INDC(NDS)-0833, 2021). A site's number counts its element's sites in the structure's order.", "The isomer shift is against InSb, from the density at the nucleus by a straight line that is fitted to the measured shifts of 16 sites. In our tests that line put InSb itself at +0.47 mm/s, and not at zero. How well it ranks similar crystals hasn't been tested.", "Spin–orbit coupling is left out, which can move the gradients at and beside Sb. In our tests it moved some heavy elements' by next to nothing, and Bi's in Bi₂Se₃ by over half."], "structure": {"cell": {"a": 4.619, "c": 10.424}, "sites": [["Sr", "2g", 0, 0.5, 0.2453], ["Rh", "1a", 0, 0, 0], ["Rh", "2g", 0, 0.5, 0.6199], ["Cu", "1b", 0.5, 0.5, 0], ["Sb", "1c", 0.5, 0.5, 0.5], ["Sb", "1d", 0, 0, 0.5], ["Sb", "2g", 0, 0.5, 0.8732]], "relaxed_in": "r²SCAN", "starting_structure": "a calculated one from the Alexandria database"}, "values": {"sites": {"Sb1": {"isomer_shift_mm_per_s": 1.32, "quadrupole_coupling_mm_per_s": 7.63, "Vzz_1e21_V_per_m2": -17.4, "asymmetry": 0, "Vzz_axis": "along c"}, "Sb2": {"isomer_shift_mm_per_s": 1.29, "quadrupole_coupling_mm_per_s": 7.45, "Vzz_1e21_V_per_m2": -17.0, "asymmetry": 0, "Vzz_axis": "along c"}, "Sb3": {"isomer_shift_mm_per_s": 1.57, "quadrupole_coupling_mm_per_s": 1.03, "Vzz_1e21_V_per_m2": -2.36, "asymmetry": 0.47, "Vzz_axis": "at right angles to c"}}, "mean_isomer_shift_mm_per_s": 1.44}, "ground_state": {"method": "r²SCAN", "program": "dft", "energy_above_hull_meV_per_atom": 47, "magnetic_order": "none"}, "notes_on_the_results": {"notes": ["By Löwdin's projections, Sb1's valence shell holds 1.50 s and 3.31 p electrons, of which the p orbital along the axis of Vzz holds 1.25 electrons, and the two across it 1.03 each on average; Sb2's valence shell holds 1.51 s and 3.33 p electrons, of which the p orbital along the axis of Vzz holds 1.25 electrons, and the two across it 1.04 each on average; Sb3's valence shell holds 1.51 s and 3.61 p electrons, of which the p orbital along the axis of Vzz holds 1.18 electrons, and the two across it 1.21 each on average. These counts move charge from anions to cations, so they compare only between sites with like neighbours, and to about 0.03 electron. In our tests such counts followed large changes of a gradient, but not always those of about 10%. In a few test crystals an s electron was worth about −19 mm/s of shift, and a p electron +1."]}, "run_times": {"this_property": ["r²SCAN single point with electric field gradients (10 atoms, 1,800 k-points): 40 s on 16 vCPUs (AMD EPYC).", "r²SCAN single point with electric field gradients (10 atoms, 800 k-points): 65 s on 4 vCPUs (AMD EPYC).", "r²SCAN single point (10 atoms, 384 k-points): 48 s on 4 vCPUs (AMD EPYC).", "Together these used 18 vCPU-minutes."]}}